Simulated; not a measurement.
{"formula": "YSiO2N", "space_group": "C2/c", "property": "point defect", "of": {"defect": "N on Si's site", "site": ["Si", "8f", 0.2161, 0.4562, 0.125]}, "method": {"name": "HSE06 supercell at one k-point, with the atoms held where r²SCAN left them after a search in PBEsol, and corrected for its size", "program": "VASP 6.6.1, with our DFT code for the band gap and the permittivities, and pydefect 0.10.1 for the correction"}, "notes": ["Only the nearest neighbours are listed, so longer bonds may be left out.", "The remaining notes are on the crystal's structure and ground state.", "The gap in r²SCAN is typically 20 to 30% too narrow, by our tests."], "caution": "Some of these results are doubtful; see the notes after them.", "structure": {"cell": {"a": 7.03, "b": 12.197, "c": 18.19, "beta": 90.86}, "sites": [["Y", "4a", 0, 0, 0], ["Y", "4e", 0, 0.0084, 0.25], ["Y", "4e", 0, 0.3186, 0.25], ["Y", "4e", 0, 0.6551, 0.25], ["Y", "8f", 0.0196, 0.3344, 0.5006], ["Si", "8f", 0.0798, 0.1722, 0.6288], ["Si", "8f", 0.205, 0.2106, 0.1211], ["Si", "8f", 0.2161, 0.4562, 0.125], ["O", "8f", 0.1383, 0.1535, 0.1982], ["O", "8f", 0.1435, 0.1555, 0.042], ["O", "8f", 0.1641, 0.4841, 0.7028], ["O", "8f", 0.1663, 0.483, 0.5465], ["O", "8f", 0.1942, 0.1769, 0.708], ["O", "8f", 0.1966, 0.175, 0.5516], ["N", "8f", 0.0421, 0.0524, 0.8732], ["N", "8f", 0.0538, 0.2888, 0.8746], ["N", "8f", 0.0966, 0.3355, 0.123]], "relaxed_in": "r²SCAN", "starting_structure": "a measured one from the Crystallography Open Database"}, "values": {"host_band_gap_eV": 5.77, "stable_charges": [1, -1, -2, -3], "further_charges_may_be_stable": true, "transition_levels": [{"charges": "+1/-1", "above_valence_band_eV": 2.45, "below_conduction_band_eV": 3.31}, {"charges": "-1/-2", "above_valence_band_eV": 3.69, "below_conduction_band_eV": 2.08}, {"charges": "-2/-3", "above_valence_band_eV": 3.8, "below_conduction_band_eV": 1.97}]}, "ground_state": {"method": "r²SCAN", "program": "our DFT code", "energy_above_hull_meV_per_atom": 0, "magnetic_order": "none"}, "notes_on_the_results": {"notes": ["By its imaginary polar vibration the perfect crystal would distort at 0 K, and these numbers are for the undistorted form.", "Charges from +1 to −3 were calculated, in a supercell of 180 atoms whose images lie 12.2 Å apart. There, at one mean-value k-point, away from Γ, VASP relaxed 23 defect structures with PBEsol, and then, with r²SCAN, the best at each charge that the defect held. A relaxation stops, often at its first step in the second functional, once it is predicted to gain under 4 meV more in the first or 8 meV in the second, and that gain is counted. One that runs out of steps may have up to 50 meV left. The size correction (after Kumagai and Oba) uses a static permittivity taken as 11 to 32 by axis. In our DFT code's perturbation theory with r²SCAN a polar vibration is imaginary, at 31i cm⁻¹, so the crystal has no static permittivity of its own, and that vibration is taken as real and very soft. Of three sites it is on the one that is lowest at a charge of +1, by 0.00 and 0.02 eV in PBEsol. Its other charges were started only there, and on another site its levels may differ.", "VASP then ran HSE06 on five of the defect's structures and on the perfect cell, with the atoms held. Those are the states that were stable in r²SCAN or might become so, and the hybrid hasn't tested any other charge. The valence-band top is the perfect cell's highest level, moved by r²SCAN's step from its k-point to the true top, and the gap of 5.8 eV is HSE06's by our DFT code.", "As the Fermi level rises through the gap, the defect's charge seems to go from +1 to −1, then −2, then −3. (+1/−1) lies 2.45 eV above the valence-band top and 3.31 eV below the conduction-band bottom. It takes more than one electron at once (negative U), and there the charge 0 lies 0.43 eV higher. (−1/−2) lies 3.69 eV above the valence-band top and 2.08 eV below the conduction-band bottom. (−2/−3) lies 3.80 eV above the valence-band top and 1.97 eV below the conduction-band bottom.", "Counting from the valence-band top, the study from r²SCAN's energies, in the same gap, has (+1/−1) at 2.41 eV; (−1/−3) at 3.68 eV.", "At a charge of +1, it has 2 N at 1.28 Å and 1 O at 1.32 Å, where Si had 2 O at 1.64 Å and 2 N at 1.70 Å (of which 1 O is now 2.66 Å away), and lies 0.7 Å off the site. At a charge of −1, it has 2 N at 1.32 Å, where Si had 2 O at 1.64 Å and 2 N at 1.70 Å (of which 2 O are now 2.46 Å away), and lies 0.3 Å off the site, and 2 O atoms have moved 0.9 Å away from the defect's site. At a charge of −2, with one unpaired electron and 57% of the atoms' spin on one N, it has 2 N at 1.39 Å, where Si had 2 O at 1.64 Å and 2 N at 1.70 Å (of which 2 O are now 2.57 to 2.69 Å away), and lies 0.6 Å off the site, and one O atom has moved 1.1 Å away from the defect's site. At a charge of −3, it has 1 N at 1.26 Å, where Si had 2 O at 1.64 Å and 2 N at 1.70 Å (of which 2 O are now 2.75 Å away and 1 N is now 3.81 Å away), and lies 1.8 Å off the site.", "At a charge of −3, HSE06 leaves a force of 0.9 eV/Å, net of any in the perfect cell, on an atom, so that state might gain up to some tenths of an eV by relaxing.", "The study in r²SCAN has these doubts, which the hybrid hasn't tested. A separate search, for the crystal's doping limits, found this defect lower, with a formation energy at the valence-band top of 21.35 eV at a charge of −4, 26.50 eV at −5, 29.96 eV at −6 and 33.66 eV at −7, though perhaps on another site. So a stable charge or a level may be missing or wrong here.", "The charge −2 is stable by only 0.05 eV, which is within this method's error, so it may not be stable at all. HSE06 often makes so wide a gap too narrow, by a few tenths of an eV or, in the widest, by over 2 eV, so levels may lie further from one edge or both than is given, and one just inside the true gap may be missed."], "on_the_method": {"known_error": "This sort of defect wasn't checked systematically, but donors' levels deeper than 0.1 eV were 0.3 eV from measured ones on average, and anion vacancies' 0.5 eV."}}, "run_times": {"this_property": ["Our DFT code, r²SCAN single point (60 atoms, 12 k-points): 6 s on 16 vCPUs (AMD EPYC).", "Our DFT code, HSE06 single point with band energies (60 atoms, 9 k-points, bands at 4 k-points): 9.0 min on 16 vCPUs (AMD EPYC).", "Our DFT code, r²SCAN single point with band energies (60 atoms, 30 k-points, bands at 4 k-points): 13 s on 16 vCPUs (AMD EPYC).", "Our DFT code, r²SCAN DFPT Γ-point phonons, permittivity and Born charges with their ground state (60 atoms, 12 k-points, further k-points of its own for the field's response): 3.6 min on 16 vCPUs (AMD EPYC).", "pydefect, finite-size charge corrections, 27 runs: 2 to 5 s each on 4 vCPUs, summing to 76 s.", "Its runs, timed or not, include those on the perfect crystal, and the semilocal search for the defect's structures."]}}